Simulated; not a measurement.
{"subject": "A step of wet etching: the Ge–Si bond of Ge(SiH₃)₂(OH)–SiH₃, attacked in water by F⁻ with NH₄⁺, with 3 further water molecules", "context": "The cluster is a free molecule that stands for one site of SiGe, with no lattice to hold it. The etchant is met in ammonium fluoride. Clusters and etchants are crossed systematically, so this needn't be a workable etch, and one step's rate isn't a film's etch rate.", "cluster_smiles": "[OH][Ge:1]([SiH3])([SiH3])[SiH3:2]", "etchant_smiles": "[F-:3].[NH4+]", "numbered_atoms": "1 is the centre, 2 leaves it, and 3 or an atom like it attacks. Protons on N, O, S and halogens are free to move, so the names are of the starting forms.", "total_charge": 0, "method": {"search": "A learned potential (OrbMol-v2), with a correction for the solvent that we fitted to DFT, searched at random for the complexes, intermediates and saddles, with protons passing directly or by way of the other molecules. It kept only paths on which the named etchant breaks the named bond, though a water may bind the centre too, and which leave the cluster's other bonds whole. So an attack by another of the molecules, on another bond or on a capping group may be faster. Most of that search ran on a quicker network that we taught to copy the potential, which then refined the lowest. All structures are closed shells, so no path by way of radicals, or of the solid's own electrons and holes, was searched.", "structures_and_vibrations": "B3LYP-D4 in PySCF, in a C-PCM continuum of water with SMD's radii (but at least 2 Å for metals), then converged the lowest candidates, followed each saddle downhill to both its ends by relaxations in short steps, and gave the vibrations, by differences of its forces. Its basis is def2-SVP on H to F, and def2-TZVP on heavier atoms without the main groups' f functions, with diffuse functions on N, chalcogens and halogens. Every structure, vibration and energy here is from DFT or beyond. ", "energies": "Final energies are single points by PySCF, in the def2-TZVPD basis with density fitting, in SMD's continuum of water at 25 °C, with SMD18's radii for Br and I and at least 2 Å for each metal. Elements past Kr have def2's scalar-relativistic core potentials, and there is no other relativity, no spin–orbit coupling and no counterpoise correction. The second continuum is C-PCM, with 1.2 times the van der Waals radii (1.32 Å for H, and at least 2.4 Å for metals) and no surface tensions. The values in a vacuum are on the same structures. There most ions with two or more negative charges don't bind their last electrons, which only the basis holds in. CCSD(T) is a composite estimate of its basis limit in a vacuum, with ωB97M-V's solvation energy added: Hartree–Fock in quadruple zeta, MP2's correlation extrapolated from triple and quadruple zeta (both by PySCF), and Psi4's DLPNO-CCSD(T) less its local MP2 in triple zeta, with its normal cut-offs, but for a tight one on pairs and looser ones on triples. The bases are jun-cc-pV(n+d)Z for H, B to F and Al to Cl, cc-pwCVnZ for the d block, and aug-cc-pwCVnZ less its highest diffuse shell for the heavier p block, with core potentials from Cu on. The d block's outer cores and the heavier p block's d shells are correlated, and other cores are frozen. On 14 small reactions of ours, the local approximation was 0.014 eV (0.6% of their mean size) from canonical CCSD(T) on average, and at most 0.04 eV (3%), and bound every complex a little too weakly.", "charges_and_bond_orders": "Charges, Wiberg's bond orders (both in intrinsic atomic orbitals) and frontier levels are ωB97M-V's in SMD. Atoms are numbered by their lines in that point's own structure, and angles are in degrees.", "free_energies": "A free energy adds to each method's energy the zero-point and thermal terms of a rigid rotor and harmonic oscillator, with Grimme's free-rotor entropy for soft modes, at 1 mol/L. Each state is the lowest arrangement that was found for it, with no symmetry number or entropy of conformers, so values are for one bond. Changes of conformer and of hydrogen bonds, the moves of protons away from an intermediate's centre or within the reactants' and products' complexes, and a metal's uptake of water are all taken to be fast.", "barriers_and_rates": "The barrier is the largest rise in free energy along the path, from the separate reactants, their complex, or any intermediate that is reached before that rise's top. B3LYP-D4, with estimated thermal terms, judges which minima off the path are so reached. But where such a minimum seemed deep enough to raise the barrier, and its way in lay within about 30 kJ/mol of that top, ωB97M-V at 25 °C settles it for all methods. Every method's barrier is along the path that is lowest by ωB97M-V, which needn't be its own lowest. Rates are Eyring's, with no tunnelling or recrossing. The continuum is that of pure water at 25 °C at every temperature, which is a rough stand-in for a hot or concentrated bath, and its own entropy is counted in the energy. Bringing molecules together costs a gas's entropy here, so a barrier from the separate reactants probably grows too fast with temperature, by roughly 15 kJ/mol in 100 K, and these rates give no reliable activation energy."}, "known_errors": "These calculations missed their check against measurements, in every method. On 31 measured rates of molecules in water, ωB97M-V's barriers are 13 kJ/mol (17%) off on average, which is over a hundredfold in rate. It orders 49 of 53 clearly different pairs of molecules' rates rightly, but its differences are about as far off as the measured ones are large. Against 19 etch rates of Si, Ge and their compounds, each taken as one site's barrier, it's 27 kJ/mol (30%) off, and orders only 16 of 21 clear pairs rightly, so it doesn't predict selectivities. Its 22 activation energies are 30 kJ/mol (51%) too low on average. No molecule tested an oxidation, fluoride's attack on Si, or any bond of Si or Ge but Si–O, and nothing tested HfO₂, ZrO₂, a low-k film or any III–V compound but AlN. For bonds of Ge, ωB97M-V rightly makes SiGe slower than Si in TMAH, but with a barrier 40 kJ/mol (46%) too high. That of Ge in H₂O₂ is 57 (83%) too high, which wrongly makes it slower than Si there, though it really etches far faster. In our own tests, three new searches in place of the one, with an earlier and less thorough way of following them up, moved 102 barriers by 4 kJ/mol (6%) on average, 13 of them by over 10, and by at most 26. Converging and vibrating the structures again in a triple-zeta basis on every atom moved 21 smaller cases' barriers by 1.2 kJ/mol (1.4%) on average, and by at most 4. The forces leave out the grid's response. Adding it, on a finer grid, moved 34 structures' free energies by 0.3 kJ/mol on average (0.4% of a typical barrier), and by at most 3.", "separate_reactants": {"about": "The zero of every level is the cluster alone at 1 mol/L, and the etchant together with its waters at 1 mol/L, each in the continuum. That leaves out the coming together of F⁻ and NH₄⁺ from a dilute bath, whose free energy is −6 kJ/mol by ωB97M-V at 1 mol/L, from three waters round each. The etchant's waters are arranged as in a further search, for forms with fewer hydrogen bonds, whose softer vibrations lower the free energy. ", "cluster": {"centre": "Ge2", "centre's_charge": 0.33, "centre's_neighbours": [{"atoms": "Ge2–Si5", "group": "SiH₃, which leaves", "length_ang": 2.404, "bond_order": 0.96, "charge": 0.42}, {"atoms": "Ge2–O1", "group": "OH", "length_ang": 1.852, "bond_order": 0.73, "charge": -0.89, "hydrogen_bonds_accepted": 0, "angle_from_the_leaving_atom": 107}, {"atoms": "Ge2–Si3", "group": "SiH₃", "length_ang": 2.396, "bond_order": 0.97, "charge": 0.44, "angle_from_the_leaving_atom": 113}, {"atoms": "Ge2–Si4", "group": "SiH₃", "length_ang": 2.404, "bond_order": 0.96, "charge": 0.42, "angle_from_the_leaving_atom": 113}], "highest_filled_eV": -9.252, "lowest_empty_eV": 0.746}, "etchant_with_its_waters": {"molecules": "F⁻ + NH₄⁺ + 3 H₂O", "highest_filled_eV": -11.274, "imaginary_modes_counted_as_real_per_cm": ["50i", "33i", "23i", "15i"]}}, "mechanism": "direct: no adduct of the new group was found to lie on the path", "lowest_path_found": [{"point": "the reactants' complex", "molecules": "GeSi₃H₁₀O + F⁻ + NH₄⁺ + 3 H₂O", "free_energy_at_25_C_kJ_per_mol": {"ωB97M-V": 37.5, "PBE0-D3(BJ)": 30.1, "r²SCAN-D4": 31.3, "LC-ωPBE-D3(BJ)": 38.0, "ωB97M-V in C-PCM": 30.4}, "energy_without_thermal_terms_by_ωB97M-V_kJ_per_mol": -39.4, "centre": "Ge2", "centre's_charge": 0.31, "centre's_neighbours": [{"atoms": "Ge2–Si5", "group": "SiH₃, which leaves", "length_ang": 2.397, "bond_order": 0.97, "charge": 0.44}, {"atoms": "Ge2–O1", "group": "OH", "length_ang": 1.849, "bond_order": 0.72, "charge": -0.83, "hydrogen_bonds_accepted": 2, "angle_from_the_leaving_atom": 101}, {"atoms": "Ge2–Si3", "group": "SiH₃", "length_ang": 2.404, "bond_order": 0.96, "charge": 0.42, "angle_from_the_leaving_atom": 113}, {"atoms": "Ge2–Si4", "group": "SiH₃", "length_ang": 2.401, "bond_order": 0.96, "charge": 0.43, "angle_from_the_leaving_atom": 114}]}, {"point": "held point 1", "what": "No lower saddle was found for this part, in which Ge2–F6 forms and Ge2–Si5 breaks. In its place this is the structure relaxed with Ge2–Si5 held apart, from which DFT falls to the bonded side when it's let go.", "force_left_on_that_bond_eV_per_ang": 0.07, "free_energy_at_25_C_kJ_per_mol": {"ωB97M-V": 156.8, "PBE0-D3(BJ)": 158.1, "r²SCAN-D4": 157.3, "LC-ωPBE-D3(BJ)": 176.9, "ωB97M-V in C-PCM": 150.7}, "energy_without_thermal_terms_by_ωB97M-V_kJ_per_mol": 92.9, "centre": "Ge2", "centre's_charge": 0.9, "centre's_neighbours": [{"atoms": "Ge2–Si5", "group": "SiH₃, which leaves", "length_ang": 4.708, "bond_order": 0, "charge": -0.3}, {"atoms": "Ge2–O1", "group": "OH", "length_ang": 1.817, "bond_order": 0.75, "charge": -0.82, "hydrogen_bonds_accepted": 2, "angle_from_the_leaving_atom": 79}, {"atoms": "Ge2–Si3", "group": "SiH₃", "length_ang": 2.415, "bond_order": 0.94, "charge": 0.43, "angle_from_the_leaving_atom": 62}, {"atoms": "Ge2–Si4", "group": "SiH₃", "length_ang": 2.407, "bond_order": 0.94, "charge": 0.43, "angle_from_the_leaving_atom": 93}, {"atoms": "Ge2–F6", "group": "F", "length_ang": 1.816, "bond_order": 0.58, "charge": -0.6, "hydrogen_bonds_accepted": 0, "angle_from_the_leaving_atom": 163}], "other_imaginary_modes_counted_as_real_per_cm": ["7i"]}, {"point": "intermediate 1", "what": "an intermediate with the bond broken and a new group on the centre", "molecules": "GeSi₂H₇OF + SiH₃⁻ + NH₄⁺ + 3 H₂O", "free_energy_at_25_C_kJ_per_mol": {"ωB97M-V": 143.9, "PBE0-D3(BJ)": 144.1, "r²SCAN-D4": 142.9, "LC-ωPBE-D3(BJ)": 163.8, "ωB97M-V in C-PCM": 138.2}, "energy_without_thermal_terms_by_ωB97M-V_kJ_per_mol": 77.6, "centre": "Ge2", "centre's_charge": 0.86, "centre's_neighbours": [{"atoms": "Ge2–Si5", "group": "SiH₃, which leaves", "length_ang": 4.139, "bond_order": 0, "charge": -0.25}, {"atoms": "Ge2–O1", "group": "OH", "length_ang": 1.808, "bond_order": 0.79, "charge": -0.82, "hydrogen_bonds_accepted": 2, "angle_from_the_leaving_atom": 48}, {"atoms": "Ge2–Si3", "group": "SiH₃", "length_ang": 2.408, "bond_order": 0.94, "charge": 0.44, "angle_from_the_leaving_atom": 66}, {"atoms": "Ge2–Si4", "group": "SiH₃", "length_ang": 2.405, "bond_order": 0.95, "charge": 0.44, "angle_from_the_leaving_atom": 150}, {"atoms": "Ge2–F6", "group": "F", "length_ang": 1.841, "bond_order": 0.55, "charge": -0.58, "hydrogen_bonds_accepted": 1, "angle_from_the_leaving_atom": 98}]}, {"point": "saddle 1", "what": "Between the two ends of its descents, H11 moves from O1 to Si5.", "unstable_mode_per_cm": "1081i", "that_mode_mostly_changes": ["O1–H11", "Si5–H11"], "free_energy_at_25_C_kJ_per_mol": {"ωB97M-V": 148.1, "PBE0-D3(BJ)": 143.3, "r²SCAN-D4": 135.2, "LC-ωPBE-D3(BJ)": 163.2, "ωB97M-V in C-PCM": 139.7}, "energy_without_thermal_terms_by_ωB97M-V_kJ_per_mol": 92.3, "centre": "Ge2", "centre's_charge": 0.86, "centre's_neighbours": [{"atoms": "Ge2–Si5", "group": "SiH₃, which leaves", "length_ang": 4.081, "bond_order": 0, "charge": -0.03}, {"atoms": "Ge2–O1", "group": "OH", "length_ang": 1.783, "bond_order": 0.86, "charge": -0.88, "hydrogen_bonds_accepted": 2, "angle_from_the_leaving_atom": 45}, {"atoms": "Ge2–Si3", "group": "SiH₃", "length_ang": 2.405, "bond_order": 0.95, "charge": 0.43, "angle_from_the_leaving_atom": 149}, {"atoms": "Ge2–Si4", "group": "SiH₃", "length_ang": 2.409, "bond_order": 0.94, "charge": 0.42, "angle_from_the_leaving_atom": 69}, {"atoms": "Ge2–F6", "group": "F", "length_ang": 1.851, "bond_order": 0.53, "charge": -0.59, "hydrogen_bonds_accepted": 1, "angle_from_the_leaving_atom": 100}], "other_changing_bonds": [{"atoms": "O1–H11", "length_ang": 1.21, "bond_order": 0.42}, {"atoms": "Si5–H11", "length_ang": 1.867, "bond_order": 0.52}]}, {"point": "the products' complex", "molecules": "GeSi₂H₈O₂F⁻ + SiH₄ + NH₄⁺ + 2 H₂O", "free_energy_at_25_C_kJ_per_mol": {"ωB97M-V": 33.5, "PBE0-D3(BJ)": 54.5, "r²SCAN-D4": 38.5, "LC-ωPBE-D3(BJ)": 47.6, "ωB97M-V in C-PCM": 25.1}, "energy_without_thermal_terms_by_ωB97M-V_kJ_per_mol": -36.7, "centre": "Ge2", "centre's_charge": 0.86, "centre's_neighbours": [{"atoms": "Ge2–Si5", "group": "SiH₄, which leaves", "length_ang": 4.23, "bond_order": 0, "charge": 0.57}, {"atoms": "Ge2–O1", "group": "OH", "length_ang": 1.841, "bond_order": 0.7, "charge": -0.83, "hydrogen_bonds_accepted": 1}, {"atoms": "Ge2–Si3", "group": "SiH₃", "length_ang": 2.389, "bond_order": 0.94, "charge": 0.42}, {"atoms": "Ge2–Si4", "group": "SiH₃", "length_ang": 2.387, "bond_order": 0.94, "charge": 0.42}, {"atoms": "Ge2–F6", "group": "F", "length_ang": 2.269, "bond_order": 0.21, "charge": -0.71, "hydrogen_bonds_accepted": 1}, {"atoms": "Ge2–O9", "group": "OH", "length_ang": 1.907, "bond_order": 0.6, "charge": -0.88, "hydrogen_bonds_accepted": 1}]}], "barrier": {"at_25_C_kJ_per_mol": {"ωB97M-V": 156.8, "PBE0-D3(BJ)": 158.1, "r²SCAN-D4": 157.3, "LC-ωPBE-D3(BJ)": 176.9, "ωB97M-V in C-PCM": 150.7}, "range_over_the_methods_kJ_per_mol": 26.2, "that_range_as_percent_of_ωB97M-V's_barrier": 17, "by_ωB97M-V_it_runs": "from the separate reactants to held point 1", "its_parts_by_ωB97M-V_kJ_per_mol": {"energy_in_a_vacuum": 83.8, "the_continuum": 9.1, "zero_point_energy": 4.6, "thermal_enthalpy": -3.7, "minus_T_times_entropy": 63.0}, "the_same_rise_by_the_structures'_B3LYP-D4_kJ_per_mol": 168.8}, "rates": [{"celsius": 25, "barrier_by_ωB97M-V_kJ_per_mol": 156.8, "log10_of_the_rate_per_second_with_1_mol_per_L_of_etchant_with_its_parts_together": {"ωB97M-V": -14.7, "PBE0-D3(BJ)": -14.9, "r²SCAN-D4": -14.8, "LC-ωPBE-D3(BJ)": -18.2, "ωB97M-V in C-PCM": -13.6}}, {"celsius": 80, "barrier_by_ωB97M-V_kJ_per_mol": 167.8, "log10_of_the_rate_per_second_with_1_mol_per_L_of_etchant_with_its_parts_together": {"ωB97M-V": -11.9, "PBE0-D3(BJ)": -12.1, "r²SCAN-D4": -12.0, "LC-ωPBE-D3(BJ)": -14.9, "ωB97M-V in C-PCM": -11.0}}], "net_reaction": {"about": "That bond's reaction with the neutral reagent, between separate molecules in the continuum with no explicit water, each at 1 mol/L but for water, which is pure. Against eight measured equilibria, ωB97M-V's net reactions are 28 kJ/mol (109%) too favourable for the four in which HF replaces a borate's OH, and 6 (47%) off on average for the rest. Against the NBS tables (Wagman et al., J. Phys. Chem. Ref. Data 11, Suppl. 2, 1982), ωB97M-V in SMD hydrates a lone HF 14 kJ/mol (43%) too weakly, and a water 4 kJ/mol (16%) too strongly, which by itself makes the side with HF too high.", "smiles": "F + [OH][Ge]([SiH3])([SiH3])[SiH3] >> [OH][Ge]([F])([SiH3])[SiH3] + [SiH4]", "free_energy_at_25_C_kJ_per_mol": {"ωB97M-V": -57.8, "PBE0-D3(BJ)": -38.2, "r²SCAN-D4": -54.2, "LC-ωPBE-D3(BJ)": -46.3, "CCSD(T)": -46.0, "ωB97M-V in C-PCM": -57.6}, "energy_without_thermal_terms_by_ωB97M-V_kJ_per_mol": -49.3}, "other_saddles_or_held_points": {"about": "These are the structures' own B3LYP-D4 energies, with no thermal terms, above the reactants' complex. None is on the paths above.", "list": [{"between": ["the reactants' complex", "an adduct"], "is_a_saddle": false, "energy_kJ_per_mol": 43.4, "changing_bonds_ang": ["Ge–F 3.37"]}, {"between": ["the products' complex", "an intermediate with the bond broken and a new group on the centre"], "is_a_saddle": true, "energy_kJ_per_mol": 151.6, "changing_bonds_ang": ["Ge–O 2.15", "Si–H 1.91", "O–H 1.18"]}, {"between": ["the reactants' complex", "an intermediate with the bond broken and a new group on the centre"], "is_a_saddle": true, "energy_kJ_per_mol": 155.6, "changing_bonds_ang": ["Ge–F 1.85", "Ge–O 2.94"]}, {"between": ["intermediate 1", "an adduct"], "is_a_saddle": true, "energy_kJ_per_mol": 167.2, "changing_bonds_ang": ["Ge–Si 3.14"]}]}, "starts_in_the_search": 9061, "doubts": ["Some of these results are doubtful; see the notes after them."], "series": ["Ge–SiH₃, with OH or SiH₃ on the centre, in which what changes is the number of SiH₃ groups on the centre", "Ge(OH)–SiH₃, with SiH₃ or GeH₃ on the centre, in which what changes is the number of GeH₃ groups on the centre", "M(OH) with three M′H₃ groups, one of which leaves, in which what changes is the elements M and M′", "Ge(SiH₃)₂(OH)–SiH₃ with each etchant"], "structures_ang": {"the separate cluster": ["O 1.787 0.954 -0.810", "Ge 0.280 0.121 -0.129", "Si 0.754 -2.191 -0.544", "Si 0.159 0.656 2.212", "Si -1.613 0.937 -1.366", "H 1.730 1.917 -0.717", "H 2.006 -2.586 0.151", "H -0.370 -3.017 -0.034", "H 0.911 -2.425 -2.002", "H 1.381 0.179 2.909", "H 0.044 2.127 2.390", "H -1.032 0.000 2.812", "H -1.741 2.407 -1.185", "H -2.851 0.278 -0.875", "H -1.443 0.642 -2.812"], "the reactants' complex": ["O 0.184 -0.384 0.179", "Ge 0.012 -1.374 -1.373", "Si 0.091 0.203 -3.187", "Si 1.822 -2.952 -1.385", "Si -2.153 -2.354 -1.065", "F 0.514 3.178 1.473", "N -1.510 1.838 0.478", "O -0.560 -0.654 2.836", "O 2.114 1.513 0.285", "O 0.184 1.909 3.719", "H 0.974 0.219 0.183", "H -0.919 1.268 -2.955", "H 1.438 0.824 -3.270", "H -0.208 -0.486 -4.469", "H 3.119 -2.227 -1.374", "H 1.746 -3.797 -2.605", "H 1.743 -3.822 -0.183", "H -2.160 -3.190 0.162", "H -3.167 -1.277 -0.926", "H -2.493 -3.200 -2.237", "H -1.890 2.208 -0.398", "H -0.765 2.487 0.871", "H -2.272 1.718 1.152", "H -1.041 0.920 0.303", "H -0.302 -0.642 1.887", "H -0.291 0.231 3.168", "H 2.850 1.313 0.882", "H 1.559 2.192 0.764", "H 0.357 2.431 2.886", "H 1.026 1.906 4.198"], "held point 1": ["O 0.302 -0.449 0.126", "Ge -1.318 0.366 0.233", "Si -2.390 0.486 -1.928", "Si -1.173 2.163 1.829", "Si 0.769 2.894 -3.147", "F -2.206 -0.946 1.120", "N 0.164 -3.172 0.860", "O 2.028 -0.315 2.255", "O 1.312 -2.700 3.380", "O 1.436 -0.248 -2.265", "H 1.637 -1.816 3.070", "H -3.818 0.142 -1.715", "H -2.272 1.862 -2.460", "H -1.757 -0.496 -2.838", "H -0.521 1.643 3.056", "H -0.359 3.246 1.228", "H -2.541 2.649 2.130", "H 1.862 3.870 -3.583", "H -0.203 3.185 -4.289", "H 0.109 3.807 -2.114", "H 0.711 -3.794 0.255", "H 0.577 -3.156 1.824", "H 0.188 -2.195 0.487", "H -0.805 -3.504 0.897", "H 1.797 0.469 2.775", "H 1.419 -0.297 1.475", "H 2.110 -3.201 3.607", "H 0.722 -0.390 -0.785", "H 1.244 0.701 -2.565", "H 0.978 -0.804 -2.916"], "intermediate 1": ["O -0.734 0.043 0.208", "Ge 0.631 1.196 0.489", "Si -0.076 3.120 1.753", "Si 1.959 1.172 -1.515", "Si -3.017 0.718 2.386", "F 1.669 0.265 1.691", "N 0.230 -2.564 -0.394", "O 0.092 -2.119 -3.216", "O -1.596 -0.119 -2.407", "O 2.786 -2.100 0.786", "H -1.499 0.216 0.884", "H -1.239 3.733 1.073", "H 1.059 4.079 1.772", "H -0.409 2.708 3.135", "H 2.180 -0.241 -1.905", "H 3.251 1.843 -1.233", "H 1.221 1.898 -2.576", "H -4.349 -0.025 2.377", "H -2.670 0.501 3.854", "H -3.571 2.132 2.515", "H -0.288 -3.385 -0.068", "H 1.194 -2.564 0.003", "H -1.489 0.760 -2.800", "H 0.264 -2.550 -1.436", "H -0.490 -1.340 -3.029", "H 0.924 -1.738 -3.534", "H 2.485 -1.271 1.209", "H -1.340 -0.008 -1.459", "H 3.065 -2.670 1.518", "H -0.241 -1.688 -0.081"], "saddle 1": ["O -0.466 -0.078 0.554", "Ge 1.267 0.322 0.691", "Si 1.874 1.775 -1.126", "Si 1.939 0.594 2.989", "Si -1.597 -1.100 3.226", "F 2.099 -1.264 0.225", "N -1.014 -1.308 -1.894", "O 1.693 -2.129 -2.366", "O -1.991 1.897 -0.521", "O -1.780 1.150 -3.144", "H -0.925 -0.482 1.598", "H 3.350 1.909 -1.185", "H 1.253 3.103 -0.898", "H 1.364 1.180 -2.384", "H 3.367 0.999 3.017", "H 1.769 -0.691 3.708", "H 1.106 1.652 3.609", "H -1.039 -2.414 3.730", "H -1.407 -0.227 4.447", "H -3.084 -1.376 3.303", "H -0.100 -1.686 -2.217", "H -1.719 -2.051 -1.887", "H -1.434 1.202 -0.079", "H -0.879 -0.924 -0.925", "H 1.941 -1.909 -1.444", "H 1.875 -3.077 -2.457", "H -1.898 1.521 -2.232", "H -1.579 2.741 -0.282", "H -2.658 1.196 -3.552", "H -1.326 -0.525 -2.506"], "the products' complex": ["O 0.830 0.358 0.034", "Ge -1.005 0.253 0.150", "Si -1.826 0.022 2.381", "Si -2.090 1.401 -1.640", "Si 2.031 -1.642 2.405", "F -0.949 2.388 0.915", "N 0.068 -1.717 -3.025", "O 1.713 0.509 -2.508", "O -1.082 -1.517 -0.555", "O 1.494 2.648 1.595", "H 0.507 2.657 1.423", "H -3.078 0.808 2.523", "H -2.131 -1.395 2.719", "H -0.816 0.528 3.345", "H -1.189 2.459 -2.162", "H -2.428 0.481 -2.762", "H -3.348 2.024 -1.156", "H 0.652 -2.062 2.056", "H 2.032 -0.242 2.889", "H 2.918 -1.780 1.226", "H -0.627 -1.602 -3.770", "H 1.400 1.346 -2.884", "H 0.720 -0.898 -3.013", "H -0.413 -1.743 -2.079", "H 1.415 0.523 -1.558", "H 1.185 1.097 0.574", "H 2.534 -2.525 3.490", "H -0.700 -2.165 0.057", "H 1.590 2.368 2.517", "H 0.592 -2.583 -3.186"]}, "notes_on_the_results": {"doubts": ["The highest point of the climb is held point 1, and no saddle, so the barrier is only a rough one."]}, "run_times": ["search by a learned potential (OrbMol-v2) plus a model of solvation (30 atoms): 914 s on 32 vCPUs (Intel Xeon).", "convergence of saddles, with the descents to their ends, by B3LYP-D4 in C-PCM water, in PySCF, 7 runs (30 atoms): 500 to 2,283 s each on 16 vCPUs (AMD EPYC, Intel Xeon).", "relaxation of the lowest candidates by B3LYP-D4 in C-PCM water, in PySCF, 3 runs (30 atoms): 578 to 656 s each on 16 vCPUs (AMD EPYC).", "vibrations by B3LYP-D4 in C-PCM water, in PySCF, 5 runs (30 atoms): 521 to 1,303 s each on 32 vCPUs (AMD EPYC, Intel Xeon).", "def2-TZVPD single points in PySCF, in four functionals in SMD water, and in ωB97M-V also in C-PCM and a vacuum, 13 runs (2 to 30 atoms): 11 to 1,602 s each on 4 vCPUs (AMD EPYC).", "search by a learned potential (OrbMol-v2) plus a model of solvation, 3 runs (12 to 15 atoms): 20 to 397 s each on 16 vCPUs (AMD EPYC).", "relaxation of the lowest candidates by B3LYP-D4 in C-PCM water, in PySCF, 5 runs (2 to 15 atoms): 12 to 152 s each on 4 vCPUs (AMD EPYC).", "vibrations by B3LYP-D4 in C-PCM water, in PySCF (15 atoms): 193 s on 16 vCPUs (AMD EPYC).", "vibrations by B3LYP-D4 in C-PCM water, in PySCF, 4 runs (2 to 15 atoms): 7 to 341 s each on 4 vCPUs (AMD EPYC).", "search by a learned potential (OrbMol-v2) plus a model of solvation, 2 runs (2 to 5 atoms): 11 to 16 s each on 4 vCPUs (AMD EPYC)."]}